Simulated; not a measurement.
{"formula": "MgZn2Ga", "space_group": "Cmcm", "property": "orbital make-up of the electronic states", "method": {"name": "r²SCAN, with Löwdin's projections of the states", "program": "our DFT code", "known_error": "In our tests on 61 crystals, our DFT code and VASP agreed within 0.05 eV on a centre and 1 point on a share nine times in ten, but another choice of orbitals often changes a share by 10 to 60% of itself, and typically moves a centre by 0.1 eV, or by 0.3 for an early metal's d and 0.7 for a metal's p."}, "notes": ["Our DFT code projects the states on free atoms' orbitals, made orthogonal by Löwdin's method, and our own script averages over energy, so counts and shares are approximate.", "A shell's centre is the mean energy of the middle 80% of its filled states, over all its element's atoms, and its marks are the means around their 10% and 90% points. Its count includes its share of the bonds, so a formally empty shell has one too.", "In our tests against measurement (in arXiv:1505.05245 and arXiv:2007.11150), r²SCAN put the d states of Zn and Cd 1.6 to 3.2 eV too high.", "Energies are from the Fermi level, and states are counted down to −17 eV. A shell may have gaps between its marks, so its centre is a mean and needn't be a level. Weight in a distant band can pull a mark far out, and the centre too.", "Densities of states are of both spins, and are converged to about 5%, except beside narrow peaks and in dips. Those at the Fermi level are averaged over about 0.1 eV, so beside a steep edge they take in its tail."], "caution": "Some of these results are doubtful; see the notes after them.", "structure": {"cell": {"a": 4.107, "b": 9.558, "c": 6.828}, "sites": [["Mg", "4c", 0, 0.072, 0.25], ["Zn", "8f", 0, 0.3737, 0.0574], ["Ga", "4c", 0, 0.7806, 0.25]], "relaxed_in": "r²SCAN", "starting_structure": "a calculated one from the Alexandria database"}, "values": {"filled_shells": {"Zn 3d": {"electrons_per_atom": 10.0, "centre_eV": -7.74, "lower_mark_eV": -8.1, "upper_mark_eV": -7.3}, "Ga 4s": {"electrons_per_atom": 1.6, "centre_eV": -6.87, "lower_mark_eV": -9.7, "upper_mark_eV": -2.4}, "Ga 4p": {"electrons_per_atom": 3.7, "centre_eV": -3.25, "lower_mark_eV": -7.4, "upper_mark_eV": -0.7}}, "states_at_the_fermi_level_per_eV_per_atom": 0.18, "mean_states_per_eV_per_atom_in_ranges_from_the_fermi_level": {"−1.5 to 0 eV": 0.32, "−0.3 to 0 eV": 0.2, "0 to 0.3 eV": 0.18, "0 to 1.5 eV": 0.24}, "shares_at_the_fermi_level_percent": {"Ga 4p": 49, "Ga 4s": 5, "Zn 3d": 2, "the rest": 44}, "states_at_the_fermi_level_per_eV_per_atom_of_its_element": {"Zn 3d": 0.007, "Ga 4s": 0.033, "Ga 4p": 0.35}}, "ground_state": {"method": "r²SCAN", "program": "our DFT code", "energy_above_hull_meV_per_atom": 31, "magnetic_order": "none"}, "notes_on_the_results": {"notes": ["Within 1.5 eV of the Fermi level the density of states, per eV and atom and averaged over about 0.1 eV, is highest (0.37) at −1.30 eV. Within 1.5 eV of the Fermi level it is lowest (0.17) at +0.10 eV.", "The rest of the states lies in shells that aren't named, such as most elements' outer s, or in no orbital, as between the atoms. At the Fermi level it is so large that the named shells are a poor description. Most metals' empty p shells aren't projected on, so their neighbours' counts and shares take in part of that weight."]}, "run_times": {"this_property": ["Our DFT code, r²SCAN single point with density of states (8 atoms, 500 k-points, 2,890-point k-mesh for the density of states): 22 s on 16 vCPUs (AMD EPYC)."]}}